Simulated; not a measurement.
{"formula": "Na2YbCdSb2", "space_group": "Pmc2_1", "property": "surface energy and work function", "of": {"face": "(0 0 1)", "terminations": ["Cd, with 2 Sb at 0.91 Å beneath it as cut", "Na, with Yb at 0.46 Å beneath it as cut"]}, "method": {"name": "r²SCAN+rVV10 on a slab", "program": "dft", "known_error": "In our r²SCAN tests, work functions were 0.2 eV too low on average and up to 0.7 (37 faces of 16 crystals), and five elements' mean surface energies within 21% of measurement; compounds' are untested."}, "notes": ["The surface stress is rough: in our test on one face of a metal, it went from 0.8 to 1.9 N/m with the mesh and the thickness.", "The cut breaks 9.5 Na–Sb (3.11 to 3.57 Å), 7.1 Na–Cd (3.46 to 3.65 Å), 4.7 Na–Na (3.46 Å), 4.7 Yb–Cd (3.44 Å), 4.7 Yb–Sb (3.23 Å), 2.4 Cd–Sb (2.99 Å) and 2.4 Na–Yb (3.82 Å) bonds per nm², for the two new faces together.", "The slab's two sides differ, so its energy and stress are their means, and any pair of numbers is in the order of the terminations.", "The slab is bare and stoichiometric. A learned potential (PET-OMat) chose its cut and starting positions, from which r²SCAN+rVV10 relaxed it, with its middle held. A reconstruction may have been missed, and no other thickness was tried.", "The values leave out spin–orbit coupling.", "The remaining notes are on the crystal's structure and ground state.", "r²SCAN binds trivalent Yb too weakly, by about 0.6 eV for each Yb atom beyond its usual error, and divalent YbCl₂ by 0.4, in our tests against measurement.", "r²SCAN puts ytterbium's filled 4f states too high, so the real gap may be much wider than r²SCAN's."], "caution": "Some of these results are doubtful; see the notes after them.", "structure": {"cell": {"a": 4.616, "b": 9.124, "c": 7.695}, "sites": [["Na", "2a", 0, 0.1696, 0], ["Na", "2b", 0.5, 0.0773, 0.316], ["Yb", "2a", 0, 0.4441, 0.3753], ["Cd", "2b", 0.5, 0.313, 0.7116], ["Sb", "2a", 0, 0.1573, 0.5961], ["Sb", "2b", 0.5, 0.3811, 0.0911]], "relaxed_in": "r²SCAN+rVV10", "starting_structure": "a calculated one from the Materials Project", "slab": {"atoms": 24, "thickness_A": 15.4, "surface_cell": {"a": 4.62, "b": 9.12, "gamma": 90.0}}}, "values": {"mean_surface_energy_J_per_m2": 0.83, "work_function_eV": [4.09, 2.95], "mean_tensile_surface_stress_averaged_over_directions_N_per_m": 0.2, "outer_atoms_move_out_from_slab_middle_A": [{"Cd": -0.54}, {"Na": 0.18}]}, "ground_state": {"method": "r²SCAN+rVV10", "program": "dft", "energy_above_hull_meV_per_atom": 0, "magnetic_order": "none"}, "notes_on_the_results": {"notes": ["Relaxing moves Na atoms by up to 1.4 Å, so the values are of a face that has rearranged, and may no longer end as it was cut.", "Another cut of this face gives 0.72 J/m², as the mean of its two sides.", "The remaining notes are on the crystal's structure and ground state.", "Spin–orbit coupling takes the ground state's density of states at the Fermi level from 0.00 to 3.11 per eV per atom."]}, "run_times": {"this_property": ["The learned potential PET-OMat, first guess at the structure, which DFT may not use (12 atoms): 11 s on 4 vCPUs (AMD EPYC).", "The learned potential PET-OMat, screening and relaxations of candidate slabs, 3 runs (at most 112 atoms): from 59 s (1 face) to 5.2 min (13 faces) on 16 vCPUs (AMD EPYC), summing to 7.5 min.", "r²SCAN+rVV10 relaxation in a fixed cell, 6 runs (cell with vacuum): from 50 s (24 atoms, 40 k-points, 5 steps) to 2.6 min (48 atoms, 16 k-points, 6 steps) on 16 vCPUs (AMD EPYC), summing to 9.3 min.", "r²SCAN+rVV10 single point, 10 runs: from 33 s (12 atoms, 648 k-points) to 2.4 min (48 atoms, 36 k-points, cell with vacuum) on 16 vCPUs (AMD EPYC), summing to 12 min.", "Together these used 7.5 vCPU-hours.", "These runs were for 6 cuts of its faces together."]}}